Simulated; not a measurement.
{"formula": "C14H2F10N2", "space_group": "P2_1/c", "property": "Bader charges", "method": {"name": "r²SCAN+rVV10, with Bader's analysis of the density", "program": "our DFT code", "known_error": "In our tests on over 100 crystals, our DFT code's and VASP's mean charges of an element differed by 0.01 e in the median, and by about 0.3 e at most, in perchlorates, where our DFT code's match a calculation with all the electrons."}, "notes": ["Sites are numbered by element in the order of the structure's list, and are given only where an element's atoms differ by 0.05 e or more.", "A Bader charge is not an oxidation state: in a salt it's usually smaller, and in an alloy it also counts how the atoms share the space.", "Our own script averages the atoms' charges, and gives any maximum of the density on a bond between two like atoms of a non-metal or metalloid to those atoms.", "The remaining notes are on the crystal's structure and ground state.", "In a crystal of molecules, the gap in r²SCAN+rVV10 was typically 35 to 45% narrower than by G₀W₀ in our tests."], "values": {"mean_charges_e": {"C": 0.57, "H": 0.12, "N": -0.8, "F": -0.66}, "charges_of_unlike_sites_e": {"C1": 0.63, "C2": 0.6, "C3": 0.07, "C4": 0.67, "C5": 0.68, "C6": 0.71, "C7": 0.66}, "mean_basin_volumes_Å3": {"C": 8.4, "H": 6.2, "N": 14.8, "F": 15.3}}, "structure": {"cell": {"a": 6.651, "b": 7.638, "c": 12.877, "beta": 104.46}, "sites": [["C", "4e", 0.0072, 0.085, 0.1765], ["C", "4e", 0.0483, 0.2326, 0.5336], ["C", "4e", 0.0812, 0.6586, 0.4243], ["C", "4e", 0.2112, 0.1163, 0.2306], ["C", "4e", 0.2524, 0.1988, 0.5866], ["C", "4e", 0.2905, 0.6265, 0.4871], ["C", "4e", 0.335, 0.2237, 0.1854], ["H", "4e", 0.3485, 0.7069, 0.5583], ["N", "4e", 0.4047, 0.5042, 0.4629], ["F", "4e", 0.0239, 0.661, 0.0633], ["F", "4e", 0.1041, 0.0152, 0.7745], ["F", "4e", 0.2878, 0.0484, 0.3271], ["F", "4e", 0.3688, 0.0953, 0.5429], ["F", "4e", 0.4696, 0.7467, 0.7619]], "relaxed_in": "r²SCAN+rVV10", "starting_structure": "a measured one from the Crystallography Open Database"}, "ground_state": {"method": "r²SCAN+rVV10", "program": "our DFT code", "energy_above_hull_meV_per_atom": 380, "magnetic_order": "none"}, "notes_on_the_results": {"notes": ["The remaining notes are on the crystal's structure and ground state.", "Its volume ends 6% smaller than in the measured structure from which it began. The calculation leaves out thermal and zero-point expansion."]}, "run_times": {"this_property": ["Our DFT code, r²SCAN+rVV10 single point with Bader charges (56 atoms, 75 k-points): 26 s on 16 vCPUs (Intel Xeon)."]}}